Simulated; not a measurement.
{"what": "The least recoil energy that knocks O off a surface, as in sputtering and in the ion step of plasma atomic layer etching", "surface": "bare cubic TaN(100), then modified (N replaced by O: 8 in the cell, or 10.4 per nm²)", "kick": "It's given to the O atom, along the outward normal.", "series": "Other records change the material, its ending, the modifier, its coverage, the kicked atoms or the angle.", "method": "Born–Oppenheimer molecular dynamics in plane-wave PAW DFT, with r²SCAN in VASP, a cutoff of 400 eV and no dipole correction. It has a shifted 2×2 mesh, Gaussian smearing of 0.2 eV, whose free energy it follows, and the PAW files N, O and Ta_pv.", "search": "The kicked atoms are given one common velocity, and the rest start still, at 0 K. Velocity Verlet moves them on VASP's forces, with no thermostat and a time step that keeps each move under about 0.1 Å. As bonds stretch, the electrons are solved again from spin-polarised starts, and a lower state is taken. A trial near the threshold then goes back to about where that state became the lower. The energy that it still gains is added to the outward motion of the kicked atoms and their ligands. A trial ends once the leading atom has turned back, or has come clear, with whatever it carries, by 2.5 Å more than the covalent radii's sum and at least 4 Å, or by 0.8 Å less once it's over the whole slab and pulled by under 0.2 eV/Å. One that does neither in 1.6 ps or 700 steps, or that nears the slab's next image, counts as not leaving. One that is clear counts as leaving if it has energy to spare. That is its kinetic energy along the normal, less the binding that remains and the numerical drift of the total energy, of which a hot molecule, or one with atoms that weren't kicked, is charged only its rise's share. The binding comes from the slab and the fragment calculated apart, each neutral and as it stands. Kicks are tried until one that takes it off and one that doesn't lie within 6%. That assumes that a stronger kick never does less, which can fail where the atom runs into others or can take them with it. Where that seemed likely, a weaker kick was tried too.", "limits": "This is one site and one direction, and counts only the first flight. What leaves is taken to be neutral, and the electrons stay in their lowest state that was found. Their total spin is free to change, which a real flight may be too quick for, and would then cost more. There are no vibrations, which would spread the threshold, and no spin–orbit coupling, which would lower it for a heavy open-shell atom. It isn't the ion energy at which sputtering begins, since an ion passes on only part of its energy, and that has to be turned outwards.", "check_against_measurements": "Three thresholds in r²SCAN were checked against electron-beam damage. A threshold's largest part is the energy to free an atom, which was checked by 24 elements' cohesive energies, without zero-point or spin–orbit terms. In r²SCAN those are a mean of 0.36 eV (6%) off, and the differences between elements 0.51 eV (25%), of which 94% have the right sign. The three thresholds meet the marks that were set beforehand, and those differences miss theirs, of 20%. Neither check has a surface of this sort, so it's unchecked.", "slab": "Ta₃₂N₂₄O₈, over 77 Å². The slab was cut from the bulk crystal, with 4 atomic layers. The lowest 2 are held at the bulk's places. The modified layer is the lowest, in r²SCAN+rVV10 in our DFT code, of those that learned potentials proposed after 19,133 trial structures. A plasma leaves a layer that is less ordered, and often thicker. A search found a rearranged form of the unmodified surface that r²SCAN+rVV10 puts 0.93 eV a cell lower, which wasn't used. Its lattice is r²SCAN+rVV10's, from our DFT code. Its free atoms were relaxed in r²SCAN in VASP, to a largest force of 0.03 eV/Å.", "threshold_in_r²SCAN": {"eV": 9.09, "between_eV": [8.843, 9.329], "found": "as the middle of those two kicks, to within 2.7%", "the_O_leaves_just_above_it_as": "O", "ratio_to_the_frozen_removal_energy": 1.04}, "the_kicked_atoms": {"about": "In r²SCAN, before the kick. Bonds are judged by distance, up to 1.25 times the covalent radii's sum, but none is counted between a compound's cations, and only one for an H on a non-metal. Bader's charges scatter by about 0.1 e between like atoms.", "kicked_mass_Da": 16.0, "depth_of_the_O_under_the_highest_atom_Å": 0.0, "bonds_to_the_rest_Å": {"O–Ta": [1.94, 1.94]}, "Bader_charges_e": {"the_kicked_O": -1.13, "mean_of_the_atoms_that_hold_it": {"Ta": 2.67}}}, "frozen_removal_energy": {"about": "The energy to take the kicked atoms far away with every atom frozen, theirs and the slab's, as single points on the r²SCAN structure. The slab and the free atoms are each neutral, and each the lowest that a few starting spins led to. The other methods start from r²SCAN's electronic states, and only rVV10 has long-range dispersion. Nothing relaxes, so it's more than a desorption energy.", "eV": {"r²SCAN": 8.72, "r²SCAN+rVV10": 8.8, "PBEsol": 9.11, "RPBE": 8.18}, "the_methods": "agree that it costs energy", "spread_eV": 0.93, "spread_%_of_r²SCAN's": 10.7, "moments_in_r²SCAN_μB": {"free O": 2, "the slab that is left": 0.02}}, "trials_in_r²SCAN": [{"kick_eV": 8.843, "outcome": "the O turned back", "after_fs": 172, "steps_calculated": 72, "highest_rise_Å": 3.05, "gained_by_changes_of_spin_state_eV": 0.65, "drift_of_the_total_energy_%_of_the_kick": -0.1}, {"kick_eV": 9.329, "outcome": "O leaves", "after_fs": 78, "steps_calculated": 40, "highest_rise_Å": 3.3, "kinetic_energy_along_the_normal_eV": 0.4, "binding_that_remains_eV": 0.18, "spare_eV": 0.28, "gained_by_changes_of_spin_state_eV": 0.62, "drift_of_the_total_energy_%_of_the_kick": -0.6}, {"kick_eV": 12.5, "outcome": "O leaves", "after_fs": 42, "steps_calculated": 39, "highest_rise_Å": 3.48, "kinetic_energy_along_the_normal_eV": 3.71, "spare_eV": 3.56, "drift_of_the_total_energy_%_of_the_kick": -0.8}], "least_energy_of_a_particle_that_could_give_the_kick": {"about": "By the kinematics of one elastic head-on collision, from the r²SCAN threshold. They hold only for one direct hit from behind the atom, as by an electron that has crossed a thin foil, and aren't thresholds for a plasma's ions.", "an_ion_eV": {"He": 14.2, "Ne": 9.21, "Ar": 11.1, "Kr": 16.9, "Xe": 23.5}, "an_electron_keV": 62.4}, "tests_of_the_method": {"The frozen removal energy in r²SCAN on a shifted 4×4 mesh": {"eV": 8.69, "difference_eV": -0.03, "difference_%": -0.3}}, "structure": {"about": "In Å, with atoms counted from 0.", "cell": [[8.774, 0.0, 0.0], [0.0, 8.774, 0.0], [0.0, 0.0, 22.3]], "symbols": ["Ta", "Ta", "Ta", "Ta", "Ta", "Ta", "Ta", "Ta", "N", "N", "N", "N", "N", "N", "N", "N", "Ta", "Ta", "Ta", "Ta", "Ta", "Ta", "Ta", "Ta", "N", "N", "N", "N", "N", "N", "N", "N", "Ta", "Ta", "N", "Ta", "Ta", "N", "Ta", "Ta", "N", "Ta", "Ta", "N", "Ta", "Ta", "N", "Ta", "Ta", "N", "Ta", "Ta", "N", "Ta", "Ta", "O", "O", "O", "O", "O", "N", "O", "O", "O"], "positions": [[2.194, 4.387, 2.0], [4.387, 6.581, 2.0], [2.194, 0.0, 2.0], [4.387, 2.194, 2.0], [6.581, 4.387, 2.0], [0.0, 6.581, 2.0], [6.581, 0.0, 2.0], [0.0, 2.194, 2.0], [4.387, 4.387, 2.0], [6.581, 6.581, 2.0], [4.387, 0.0, 2.0], [6.581, 2.194, 2.0], [0.0, 4.387, 2.0], [2.194, 6.581, 2.0], [0.0, 0.0, 2.0], [2.194, 2.194, 2.0], [4.387, 4.387, 4.194], [6.581, 6.581, 4.194], [4.387, 0.0, 4.194], [6.581, 2.194, 4.194], [0.0, 4.387, 4.194], [2.194, 6.581, 4.194], [0.0, 0.0, 4.194], [2.194, 2.194, 4.194], [6.581, 4.387, 4.194], [0.0, 6.581, 4.194], [6.581, 0.0, 4.194], [0.0, 2.194, 4.194], [2.194, 4.387, 4.194], [4.387, 6.581, 4.194], [2.194, 0.0, 4.194], [4.387, 2.194, 4.194], [6.481, 4.288, 6.321], [0.09, 6.67, 6.376], [0.977, 5.364, 7.895], [1.482, 3.677, 9.257], [4.61, 4.611, 8.568], [6.767, 4.574, 8.418], [8.675, 2.094, 6.321], [2.283, 4.477, 6.376], [3.17, 3.171, 7.895], [3.676, 1.483, 9.259], [6.804, 2.417, 8.568], [8.96, 2.38, 8.418], [4.288, 6.482, 6.321], [-2.104, 8.864, 6.376], [-1.217, 7.558, 7.895], [-0.711, 5.87, 9.259], [2.417, 6.804, 8.568], [4.573, 6.767, 8.418], [10.868, -0.099, 6.321], [4.477, 2.283, 6.376], [5.364, 0.977, 7.895], [5.87, -0.71, 9.257], [8.998, 0.224, 8.568], [2.946, 5.14, 9.691], [4.544, 8.932, 10.378], [11.125, 2.351, 10.379], [0.157, 4.545, 10.378], [6.738, 6.739, 10.379], [11.154, 0.187, 8.418], [5.139, 2.946, 9.691], [7.333, 0.753, 9.691], [9.527, -1.441, 9.691]], "held_atoms": [0, 1, 2, 3, 4, 5, 6, 7, 8, 9, 10, 11, 12, 13, 14, 15, 16, 17, 18, 19, 20, 21, 22, 23, 24, 25, 26, 27, 28, 29, 30, 31], "kicked_atoms": [56], "direction_of_the_kick": [0, 0, 1], "moves_of_over_0.2_Å_by_the_end_of_the_trial_at_9.329_eV": {"O 56": [0.28, 0.3, 3.3]}}, "run_times": ["r²SCAN relaxation in VASP (64 atoms): 1,079 s on 32 vCPUs (Intel Xeon).", "single point in VASP (r²SCAN), 6 runs (63 to 64 atoms): 296 to 1,606 s each on 32 vCPUs (AMD EPYC, Intel Xeon).", "single points of a free atom or molecule in VASP, in several spin states (r²SCAN) (1 atoms): 37 s on 16 vCPUs (AMD EPYC).", "a leg of a r²SCAN trajectory in VASP, 11 runs (64 atoms): 2,085 to 8,677 s each on 32 vCPUs (AMD EPYC, Intel Xeon).", "single points in VASP (r²SCAN, r²SCAN+rVV10, PBEsol, RPBE), 2 runs (63 to 64 atoms): 373 to 480 s each on 32 vCPUs (Intel Xeon).", "single points of a free atom or molecule in VASP, in several spin states (r²SCAN, r²SCAN+rVV10, PBEsol, RPBE) (1 atoms): 45 s on 16 vCPUs (AMD EPYC).", "r²SCAN single point in VASP, with Bader's charges by critic2 (64 atoms): 267 s on 32 vCPUs (AMD EPYC)."]}